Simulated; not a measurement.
{"formula": "C16H17AlBrNS", "space_group": "P-1", "property": "band gap", "method": {"name": "HSE06, without phonons or spin–orbit coupling, but for the values that name the coupling", "program": "dft", "known_error": ""}, "notes": ["Coordinates of k are in the reciprocal axes of the conventional cell."], "values": {"band_gap_eV": 3.44, "gap_type": "indirect", "valence_top_at": "Γ", "conduction_bottom_at": "zone-boundary point k = (0, 0.5, 0)", "least_direct_gap_eV": 3.49, "least_direct_gap_at": "zone-boundary point k = (0.5, 0.5, 0)", "band_gap_with_spin_orbit_eV": 3.44}, "structure": {"cell": {"a": 9.58, "b": 9.73, "c": 10.137, "alpha": 63.87, "beta": 75.26, "gamma": 64.61}, "sites": [["N", "2i", 0.2319, 0.2383, 0.0553], ["H", "2i", 0.0275, 0.5871, 0.3596], ["H", "2i", 0.0696, 0.8633, 0.3018], ["H", "2i", 0.0644, 0.4707, 0.1753], ["H", "2i", 0.0221, 0.9749, 0.1175], ["H", "2i", 0.1443, -0.029, 0.4862], ["H", "2i", 0.0773, 0.1619, 0.9162], ["H", "2i", 0.1545, 0.5618, 0.8395], ["H", "2i", 0.1671, 0.6784, 0.9255], ["H", "2i", 0.0901, 0.1779, 0.4609], ["H", "2i", 0.2143, 0.73, 0.7353], ["H", "2i", 0.1946, 0.0832, 0.7003], ["H", "2i", 0.2165, 0.8757, 0.1575], ["H", "2i", 0.2782, 0.0712, 0.4016], ["H", "2i", 0.3916, 0.8448, 0.3045], ["H", "2i", 0.4586, 0.0745, 0.5946], ["H", "2i", 0.4438, 0.7441, 0.785], ["H", "2i", 0.4813, 0.6272, 0.6008], ["Al", "2i", 0.079, 0.1465, 0.2196], ["C", "2i", 0.1014, 0.9466, 0.1945], ["C", "2i", 0.1326, 0.6872, 0.826], ["C", "2i", 0.1425, 0.5131, 0.3288], ["C", "2i", 0.1563, 0.0882, 0.4093], ["C", "2i", 0.1636, 0.4471, 0.2258], ["C", "2i", 0.1935, 0.1573, 0.8703], ["C", "2i", 0.2597, 0.1139, 0.7494], ["C", "2i", 0.2711, 0.4833, 0.3913], ["C", "2i", 0.2791, 0.1963, 0.9321], ["C", "2i", 0.3123, 0.3524, 0.1849], ["C", "2i", 0.3332, 0.2844, 0.0763], ["C", "2i", 0.4095, 0.1095, 0.689], ["C", "2i", 0.4201, 0.393, 0.3502], ["C", "2i", 0.4269, 0.1986, 0.8661], ["C", "2i", 0.4403, 0.3283, 0.2463], ["C", "2i", 0.4944, 0.1537, 0.745], ["S", "2i", 0.4973, 0.2688, 0.9551], ["Br", "2i", 0.2412, 0.5659, 0.538]], "relaxed_in": "r²SCAN+rVV10", "starting_structure": "a measured one from the Crystallography Open Database"}, "ground_state": {"method": "r²SCAN+rVV10", "program": "dft", "energy_above_hull_meV_per_atom": 245, "band_gap_eV": 2.65, "magnetic_order": "none"}, "notes_on_the_results": {"notes": ["Spin–orbit coupling doesn't change the gap in r²SCAN on this structure, and so is taken not to change HSE06's."]}, "run_times": {"this_property": ["HSE06 single point with band energies (74 atoms, 12 k-points, bands at 8 k-points): 30 s on 32 vCPUs (AMD EPYC).", "r²SCAN single point, 2 runs (74 atoms): 22 s (3×3×3 k-mesh) and 22 s (4×4×4 k-mesh) on 16 vCPUs.", "r²SCAN single point with band energies, 3 runs (74 atoms, 3×3×3 k-mesh): from 27 s (bands at 15 k-points) to 50 s (bands at 45 k-points) on 16 vCPUs (Intel Xeon), summing to 2.0 min.", "r²SCAN+SOC single point with band energies (74 atoms, 3×3×3 k-mesh, with a search for the band edges over many further k-points): 90 s on 16 vCPUs (Intel Xeon).", "Together these used 85 vCPU-minutes.", "Of these, the runs added for a study of the band edges with spin–orbit coupling (methods run: r²SCAN, r²SCAN+SOC) used 69 vCPU-minutes.", "A calculation may also rest on runs that weren't added for it."]}}